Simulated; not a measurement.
{"formula": "SrBAsO5", "space_group": "P3_121", "property": "Seebeck coefficient against doping and temperature", "of": {"carriers": "electrons"}, "method": {"name": "Boltzmann equation at a constant relaxation time, on HSE06's bands with spin–orbit coupling, as our own script fitted them to its levels and r²SCAN's", "program": "The DFT code and BoltzTraP2 26.3.1", "known_error": "In our only tests with gaps over 1 eV in r²SCAN, on three oxides and TiCoSb, whose gaps reach 2.2 eV, it fell short of all 14 measured coefficients, typically by a third."}, "notes": ["BoltzTraP2 interpolated the bands from 243 k-points that symmetry leaves distinct, and misses further points near the edges by about 1 meV.", "Each mass is that of one parabolic band with as many electrons and the same conductivity or Seebeck coefficient.", "The values without an axis are for grains of all orientations side by side.", "While one sign of carrier conducts, the coefficient depends on how the relaxation time changes with energy, and not on its length. The second set of values has scattering in proportion to the density of states, which in doped crystals missed measurements by more, nearly always falling short, and sometimes had the wrong sign.", "The highest power factor is sought among the dopings of 10¹⁷ to 10²¹ per cm³ that give the coefficient the carriers' own sign, and leave the Fermi level within 0.5 eV of the gap.", "Doping only moves the Fermi level in the static crystal's bands, which is crude at 10²¹ per cm³. Phonon drag and polarons are left out, and whether the crystal can be so doped or so heated isn't calculated.", "The remaining notes are on the crystal's structure and ground state.", "The gap in r²SCAN is typically 20 to 30% too narrow, by our tests."], "caution": "Some of these results are doubtful; see the notes after them.", "values": {"net_doping_per_cm3": [1e+18, 1e+19, 1e+20, 1e+21], "seebeck_coefficient_microvolt_per_K": {"300 K": [-407, -216, -70, null], "600 K": [-497, -302, -127, null], "900 K": [-551, -354, -170, null]}, "seebeck_coefficient_with_scattering_by_density_of_states_microvolt_per_K": {"300 K": [-357, -172, -44, null], "600 K": [-447, -253, -87, null], "900 K": [-498, -302, -123, null]}, "seebeck_coefficient_by_axis_microvolt_per_K": {"a": {"300 K": [-407, -216, -70, null], "600 K": [-497, -302, -127, null], "900 K": [-551, -354, -170, null]}, "c": {"300 K": [-407, -216, -70, null], "600 K": [-497, -302, -127, null], "900 K": [-551, -354, -170, null]}}, "conductivity_over_relaxation_time_1e18_per_ohm_m_s": {"300 K": [0.054, 0.54, 5.1, null], "600 K": [0.052, 0.52, 5.0, null], "900 K": [0.05, 0.5, 4.8, null]}, "conductivity_over_relaxation_time_by_axis_1e18_per_ohm_m_s": {"a": {"300 K": [0.056, 0.55, 5.3, null], "600 K": [0.054, 0.53, 5.1, null], "900 K": [0.051, 0.51, 4.9, null]}, "c": {"300 K": [0.051, 0.5, 4.8, null], "600 K": [0.049, 0.48, 4.6, null], "900 K": [0.047, 0.46, 4.5, null]}}, "fermi_level_above_the_conduction_band_bottom_eV": {"300 K": [-0.06, 0.01, 0.15, null], "600 K": [-0.17, -0.04, 0.13, null], "900 K": [-0.3, -0.12, 0.1, null]}, "conductivity_mass_in_electron_masses": {"300 K": [0.52, 0.52, 0.55, null], "600 K": [0.54, 0.54, 0.57, null], "900 K": [0.57, 0.57, 0.59, null]}, "seebeck_mass_in_electron_masses": {"300 K": [0.51, 0.51, 0.52, null], "600 K": [0.52, 0.52, 0.52, null], "900 K": [0.52, 0.52, 0.53, null]}, "highest_power_factor_over_relaxation_time_1e10_W_per_m_K2_s": {"300 K": 2.9, "600 K": 8.0, "900 K": 14}, "doping_at_that_power_factor_per_cm3": {"300 K": 3e+19, "600 K": 9e+19, "900 K": 2e+20}, "seebeck_coefficient_at_that_power_factor_microvolt_per_K": {"300 K": -130, "600 K": -134, "900 K": -138}, "gap_of_these_bands_eV": 5.52}, "structure": {"cell": {"a": 7.049, "c": 6.962}, "sites": [["Sr", "3a", 0.3933, 0, "1/3"], ["B", "3a", 0.8988, 0, "1/3"], ["As", "3b", 0.4105, 0, "5/6"], ["O", "3b", 0.9685, 0, "5/6"], ["O", "6c", 0.145, 0.6, 0.3284], ["O", "6c", 0.153, 0.3371, 0.0235]], "relaxed_in": "r²SCAN", "starting_structure": "a guess, made by putting other elements into another crystal's structure, and relaxing or resizing it with learned potentials"}, "ground_state": {"method": "r²SCAN", "program": "dft", "energy_above_hull_meV_per_atom": 0, "magnetic_order": "none"}, "notes_on_the_results": {"notes": ["The bands are r²SCAN's, corrected by a fit to HSE06's own levels at 36 k-points. Near the edges the fit misses a point that is left out of it by about 1 meV, on average.", "The bands have a gap of 5.52 eV, against a gap of 4.27 eV in r²SCAN with spin–orbit coupling.", "Within 0.3 eV of their bottom, the conduction bands have minima at Γ (one valley).", "A null Seebeck coefficient at one doping is where the Fermi level would lie over 0.5 eV beyond the gap, which wasn't calculated."]}, "run_times": {"this_property": ["r²SCAN+SOC single point with band energies, 6 runs (24 atoms, 48 k-points): from 22 s (bands at 6 k-points) to 89 s (bands at 75 k-points) on 16 vCPUs (AMD EPYC), summing to 5.2 min.", "Gaussian-process model of a hybrid's correction to the bands, 3 runs: 1 to 2 s each on 4 vCPUs (AMD EPYC), summing to 4 s.", "HSE06+SOC single point with band energies, 4 runs (24 atoms, 18 k-points, light settings): from 2.4 min to 3.0 min (both of those: bands at 6 k-points) on 32 vCPUs (AMD EPYC), summing to 11 min.", "BoltzTraP2, band interpolation and Boltzmann transport (24 atoms, 16 bands, 243 irreducible k-points): 5 s on 4 vCPUs (AMD EPYC).", "BoltzTraP2, band interpolation and search for valleys (24 atoms, 16 bands, 243 irreducible k-points): 3 s on 4 vCPUs (AMD EPYC).", "Together these used 7.1 vCPU-hours."]}}